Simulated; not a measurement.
{"formula": "In3SbS6", "space_group": "P2_1/m", "property": "band gap", "method": {"name": "HSE06, without phonons or spin–orbit coupling, but for the values that name the coupling", "program": "dft", "known_error": "In our tests on 150 semiconductors to which it gave 1 to 4 eV, HSE06 missed the measured gap by 0.3 eV on average, and was up to about 1 eV too narrow in ionic ones."}, "notes": ["HSE06's band edges were sought on its k-mesh, at points where the ground state's bands lie at or near their edges, and where its own levels pointed to a narrower gap. So a place that symmetry doesn't fix is usually taken from those bands, and is only rough.", "The change that spin–orbit coupling makes to the gap is from HSE06 made self-consistent with it.", "Coordinates of k are in the reciprocal axes of the conventional cell."], "caution": "The crystal's structure or ground state is in some doubt; see the notes after the results.", "structure": {"cell": {"a": 12.274, "b": 3.861, "c": 10.661, "beta": 114.55}, "sites": [["In", "2e", 0.0306, 0.25, 0.152], ["In", "2e", 0.3671, 0.25, 0.8963], ["In", "2e", 0.788, 0.25, 0.5088], ["Sb", "2e", 0.4086, 0.25, 0.3196], ["S", "2e", 0.0656, 0.25, 0.4003], ["S", "2e", 0.1086, 0.25, 0.9591], ["S", "2e", 0.4107, 0.25, 0.557], ["S", "2e", 0.5815, 0.25, 0.9187], ["S", "2e", 0.7469, 0.25, 0.2608], ["S", "2e", 0.7554, 0.25, 0.7298]], "relaxed_in": "r²SCAN+rVV10", "starting_structure": "a calculated one from the Alexandria database"}, "values": {"band_gap_eV": 2.28, "gap_type": "indirect", "valence_top_at": "Γ", "conduction_bottom_at": "near k = (0.01, 0, 0.24)", "least_direct_gap_eV": 2.31, "least_direct_gap_at": "near k = (0.01, 0, 0.24)", "band_gap_with_spin_orbit_eV": 2.24, "least_direct_gap_with_spin_orbit_eV": 2.28}, "ground_state": {"method": "r²SCAN+rVV10", "program": "dft", "energy_above_hull_meV_per_atom": 32, "band_gap_eV": 1.85, "band_gap_with_spin_orbit_eV": 1.82, "magnetic_order": "none"}, "notes_on_the_results": {"notes": ["At their nearest, the two edges' k-points lie 0.16 Å⁻¹ apart.", "The remaining notes are on the crystal's structure and ground state.", "The crystal's relaxation moved far from the starting structure.", "The crystal's strongest bonds, judged by their lengths, formed layers before its relaxation, and now form a three-dimensional network."]}, "run_times": {"this_property": ["HSE06 single point with band energies, 2 runs (20 atoms): 32 s (15 k-points, bands at 2 k-points) and 39 s (18 k-points, bands at 9 k-points) on 16 vCPUs (AMD EPYC).", "HSE06+SOC single point with band energies (20 atoms, 15 k-points, bands at 2 k-points): 1.8 min on 32 vCPUs (AMD EPYC).", "Together these used 75 vCPU-minutes."]}}